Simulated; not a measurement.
{"formula": "PdSe2Br6", "space_group": "P-1", "property": "phonon spectrum", "method": {"name": "harmonic phonons by finite displacements in r²SCAN+rVV10", "program": "The DFT code for the forces and phonopy 4.13 for the interpolation, with our own scripts for the force constants and sums", "known_error": "In our tests of r²SCAN on insulators without moments, the highest optical frequency at Γ, without any longitudinal shift, was typically 1.3% from the measured one (91 crystals) and the entropy at 298 K 1.2% (62), with nine in ten within about 6 and 4%, but one soft polar mode was 30% too low."}, "notes": ["The force constants are from frozen waves at 8 distinct wavevectors, on a superlattice that is at least 8 Å across.", "The LO–TO splitting is from Born charges and ε∞ found by perturbation theory with r²SCAN.", "The optical frequencies at Γ are without the shift of the longitudinal modes.", "The sums over the modes are given whether or not the crystal survives to each temperature, and leave out anharmonicity and thermal expansion.", "The low modes, which move whole molecules or free atoms against one another, weren't tested against measurement.", "An instability between the calculated wavevectors could be missed, as could a weak one to a uniform strain.", "The Debye temperature is that of a Debye spectrum with the same mean frequency, and can lie far from the usual one, which rests on the sound waves.", "The dispersion's lines are in the reciprocal axes of the conventional cell, and run from Γ up to the wave that doubles the primitive cell. A point with * is interpolated, which is least sure for the lowest branches, and can make a real mode imaginary. At ζ = 0 the longitudinal modes have their shift for that direction. On a superlattice under 10 Å across, a low mode with * can be off by half or more, as one was in our test of HfVGe.", "Wavevectors q are in the reciprocal axes of the conventional cell."], "caution": "Some of these results are doubtful; see the notes after them.", "structure": {"cell": {"a": 4.415, "b": 7.297, "c": 8.862, "alpha": 105.31, "beta": 98.14, "gamma": 93.31}, "sites": [["Pd", "1a", 0, 0, 0], ["Se", "2i", 0.339, 0.2281, 0.2129], ["Br", "2i", 0.0838, 0.5031, 0.2107], ["Br", "2i", 0.249, 0.191, 0.4569], ["Br", "2i", 0.3176, 0.146, 0.8478]], "relaxed_in": "r²SCAN+rVV10", "starting_structure": "a calculated one from the Materials Project"}, "values": {"has_imaginary_modes": null, "highest_frequency_cm-1": 285, "optical_frequencies_at_gamma_cm-1": [38, 42, 44, 53, 54, 66, 66, 73, 81, 87, 88, 94, 98, 112, 114, 138, 174, 189, 204, 247, 248, 269, 275, 278], "highest_longitudinal_frequency_at_gamma_cm-1": 282, "frequencies_at_zone_boundary_cm-1": {"q = (0, 1/2, 1/2)": [4, 22, 31, 37, 46, 55, 56, 61, 65, 66, 81, 84, 85, 90, 98, 104, 114, 115, 142, 174, 191, 204, 243, 255, 269, 270, 285], "q = (1/2, 0, 1/2)": [14, 32, 44, 44, 50, 58, 59, 60, 63, 74, 80, 84, 88, 92, 97, 101, 112, 113, 141, 177, 189, 203, 243, 250, 269, 270, 272], "q = (1/2, 1/2, 0)": [14, 32, 33, 40, 48, 49, 50, 59, 62, 67, 78, 80, 80, 91, 92, 106, 107, 113, 137, 175, 190, 204, 246, 248, 268, 270, 274], "q = (0, 0, 1/2)": [21, 22, 24, 33, 36, 40, 54, 57, 68, 69, 75, 76, 87, 89, 95, 104, 112, 112, 142, 175, 189, 203, 246, 254, 269, 273, 282], "q = (0, 1/2, 0)": [24, 29, 36, 36, 45, 48, 54, 58, 61, 66, 75, 84, 87, 92, 97, 106, 109, 113, 140, 173, 190, 204, 250, 255, 269, 272, 276], "q = (1/2, 1/2, 1/2)": [27, 31, 35, 41, 42, 46, 51, 61, 66, 68, 80, 81, 81, 89, 91, 103, 110, 115, 140, 176, 190, 204, 244, 251, 268, 270, 273], "q = (1/2, 0, 0)": [28, 34, 35, 44, 50, 52, 54, 60, 63, 74, 81, 83, 89, 93, 98, 99, 110, 113, 138, 176, 188, 203, 246, 248, 266, 270, 276]}, "dispersion_cm-1": {"(ζ, 0, 0)": {"ζ = 0": [0, 0, 0, 38, 42, 46, 53, 54, 66, 66, 73, 81, 87, 91, 97, 105, 112, 114, 141, 174, 189, 204, 248, 250, 269, 275, 278], "ζ = 1/4*": [20, 27, 32, 38, 45, 50, 53, 57, 63, 73, 78, 81, 84, 90, 98, 105, 109, 115, 139, 175, 189, 204, 246, 249, 268, 272, 276], "ζ = 1/2": [28, 34, 35, 44, 50, 52, 54, 60, 63, 74, 81, 83, 89, 93, 98, 99, 110, 113, 138, 176, 188, 203, 246, 248, 266, 270, 276]}, "(0, ζ, 0)": {"ζ = 0": [0, 0, 0, 38, 42, 48, 53, 54, 66, 68, 73, 81, 87, 92, 97, 100, 114, 115, 138, 174, 189, 204, 248, 253, 270, 275, 278], "ζ = 1/4*": [17, 18, 25, 39, 44, 47, 53, 55, 65, 72, 75, 78, 83, 92, 100, 102, 112, 115, 139, 174, 189, 204, 249, 254, 270, 273, 277], "ζ = 1/2": [24, 29, 36, 36, 45, 48, 54, 58, 61, 66, 75, 84, 87, 92, 97, 106, 109, 113, 140, 173, 190, 204, 250, 255, 269, 272, 276]}, "(0, 0, ζ)": {"ζ = 0": [0, 0, 0, 38, 42, 44, 53, 57, 66, 67, 73, 81, 87, 89, 94, 98, 114, 115, 138, 174, 189, 204, 248, 248, 270, 278, 282], "ζ = 1/4*": [11, 14, 23, 34, 37, 42, 54, 57, 67, 68, 74, 81, 83, 89, 95, 101, 112, 114, 140, 175, 189, 204, 246, 251, 270, 275, 282], "ζ = 1/2": [21, 22, 24, 33, 36, 40, 54, 57, 68, 69, 75, 76, 87, 89, 95, 104, 112, 112, 142, 175, 189, 203, 246, 254, 269, 273, 282]}}, "density_of_states": {"bin_width_cm-1": 20, "percent_of_modes": [3, 11, 15, 12, 15, 11, 2, 2, 4, 4, 4, 0, 7, 10, 1]}, "mean_frequency_cm-1": 120, "mean_frequency_by_element_cm-1": {"Pd": 147, "Se": 167, "Br": 100}, "debye_temperature_of_the_mean_frequency_K": 230, "widest_gap_cm-1": 38, "branch_groups": [{"branches": 18, "range_cm-1": [0, 120], "kinetic_energy_percent": {"Br": 79, "Se": 12}}, {"branches": 1, "range_cm-1": [137, 142], "kinetic_energy_percent": {"Br": 41, "Se": 31, "Pd": 28}}, {"branches": 1, "range_cm-1": [173, 177], "kinetic_energy_percent": {"Br": 87, "Se": 13}}, {"branches": 1, "range_cm-1": [188, 191], "kinetic_energy_percent": {"Se": 81, "Br": 19}}, {"branches": 1, "range_cm-1": [203, 204], "kinetic_energy_percent": {"Pd": 56, "Se": 36}}, {"branches": 2, "range_cm-1": [242, 257], "kinetic_energy_percent": {"Se": 52, "Br": 48}}, {"branches": 3, "range_cm-1": [266, 285], "kinetic_energy_percent": {"Br": 40, "Se": 39, "Pd": 22}}], "zero_point_energy_meV_per_atom": 22.3, "vibrational_free_energy_meV_per_atom": {"50 K": 20, "100 K": 12, "200 K": -19, "298 K": -60, "600 K": -233, "1000 K": -520}, "vibrational_entropy_J_per_K_mol_atoms": {"50 K": 10.3, "100 K": 21.4, "200 K": 36.1, "298 K": 45.5, "600 K": 62.6, "1000 K": 75.2}, "isochoric_heat_capacity_J_per_K_mol_atoms": {"50 K": 12.8, "100 K": 19.0, "200 K": 22.9, "298 K": 24.0, "600 K": 24.7, "1000 K": 24.9}, "isochoric_specific_heat_at_298_K_J_per_g_K": 0.29, "mean_on_site_force_constant_N_per_m": {"Pd": 180, "Se": 167, "Br": 70}, "rms_displacement_along_one_axis_at_298_K_Å": null, "rms_displacement_along_one_axis_at_0_K_Å": null, "rms_displacement_by_axis_at_298_K_Å": null}, "ground_state": {"method": "r²SCAN+rVV10", "program": "dft", "energy_above_hull_meV_per_atom": 4, "magnetic_order": "none"}, "notes_on_the_results": {"notes": ["The mode of 4 cm⁻¹ at q = (0, 1/2, 1/2) is within the calculation's noise of zero, and so might be imaginary.", "The zone's boundary is listed only where a wave doubles the cell. The softest mode there has 89% of its kinetic energy on Br and 11% on Se. Br moves furthest.", "A mode at Γ or on the zone's boundary is too soft, beside the calculation's noise, to be sure of its frequency or that it's real, so the displacements are unsettled and may be far off, and the sums at 50 to 200 K are less sure than the rest.", "The remaining notes are on the crystal's structure and ground state.", "In our tests on crystals of molecules, so narrow a gap in r²SCAN+rVV10 was typically 25 to 40% narrower than HSE06's."]}, "run_times": {"this_property": ["r²SCAN+rVV10 single point, 136 runs: from 6 s (9 atoms, 128 k-points) to 62 s (18 atoms, 64 k-points) on 16 vCPUs, summing to 47 min.", "r²SCAN DFPT permittivity and Born charges with their ground state (9 atoms, 96 k-points, 300-point k-mesh for the density and further k-points of its own for the field's response): 3.3 min on 16 vCPUs (Intel Xeon).", "phonopy, phonon spectrum and thermal properties from given force constants (9 atoms): 3 s on 4 vCPUs (AMD EPYC).", "phonopy, phonon density of states from given force constants (9 atoms): 2 s on 4 vCPUs (AMD EPYC).", "phonopy, phonon dispersion from given force constants (9 atoms): 1 s on 4 vCPUs (AMD EPYC).", "Together these used 13 vCPU-hours."]}}